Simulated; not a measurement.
{"formula": "RbBSe3", "space_group": "P2_1/c", "property": "point defect", "of": {"defect": "B vacancy"}, "method": {"name": "r²SCAN+rVV10 supercell at one k-point, searched from several starting structures in PBEsol, corrected for its size, and set against HSE06's band edges", "program": "VASP 6.6.1, with our DFT code for the band edges and the permittivity, and pydefect 0.10.1 for the correction", "known_error": "This sort of defect wasn't checked systematically, but donors' levels deeper than 0.1 eV were 0.4 eV from measured ones on average, and anion vacancies' 0.6 eV, and localised holes were up to 0.8 eV too deep; formation energies were 0.5 eV off for Schottky and Frenkel pairs, nearly all in halides, and a like calculation of neutral oxygen vacancies was 0.8 eV off."}, "notes": ["Charges from +3 to −3 were calculated, in a supercell of 60 atoms whose images lie 10.6 Å apart. There, at one mean-value k-point, away from Γ, VASP relaxed 20 defect structures with PBEsol, and then, with r²SCAN+rVV10, the best at each charge that the defect held. A relaxation stops, often at its first step in the second functional, once it is predicted to gain under 4 meV more in the first or 8 meV in the second, and that gain is counted. One that runs out of steps may have up to 50 meV left. The size correction (after Kumagai and Oba) uses a static permittivity of 6.1 to 9.7 by axis.", "Two or more of the vacancy's holes can bond the anions around it in many ways, and the search began from few of those. In our tests on cations' vacancies a wider one lowered some states by over 1 eV, and changed the stable charges of 25 of 38, mostly by adding a positive one low in the gap. So at the charges that hold that many holes the energy may be too high, and a stable charge or a level may be missing or wrong.", "The remaining notes are on the crystal's structure and ground state.", "The gap in r²SCAN+rVV10 is typically 20 to 30% too narrow, by our tests."], "caution": "Some of these results are doubtful; see the notes after them.", "structure": {"cell": {"a": 7.211, "b": 12.312, "c": 6.169, "beta": 105.11}, "sites": [["Rb", "4e", 0.2437, 0.0764, 0.2948], ["B", "4e", 0.1982, 0.7294, 0.1789], ["Se", "4e", 0.0353, 0.6921, 0.8633], ["Se", "4e", 0.2969, 0.5872, 0.3384], ["Se", "4e", 0.4427, 0.6805, 0.6767]], "relaxed_in": "r²SCAN+rVV10", "starting_structure": "a measured one from the Crystallography Open Database"}, "values": {"host_band_gap_eV": 2.5, "stable_charges": [1, 0, -1, -2, -3], "further_charges_may_be_stable": true, "transition_levels": [{"charges": "+1/0", "above_valence_band_eV": null, "below_conduction_band_eV": null}, {"charges": "0/-1", "above_valence_band_eV": 0.96, "below_conduction_band_eV": 1.54, "kind": "hole localised at the defect"}, {"charges": "-1/-2", "above_valence_band_eV": 1.84, "below_conduction_band_eV": 0.66}, {"charges": "-2/-3", "above_valence_band_eV": 2.12, "below_conduction_band_eV": 0.38}], "formation_energy_with_fermi_level_at_valence_band_top_eV": {"+1": 1.1, "0": 1.28, "-1": 2.23, "-2": 4.07, "-3": 6.19}, "formation_energy_with_fermi_level_in_mid_gap_eV": 0.98, "growth_for_these_energies": {"favours_the_defect": "most", "chemical_potentials_from_elements_at_0_K_eV": {"B": -0.72}, "in_equilibrium_with": ["solid Rb₂B₂Se₇ from the Materials Project", "solid Rb₂Se₃ from the Materials Project"]}, "opposite_growth": {"chemical_potentials_from_elements_at_0_K_eV": {"B": -0.4}, "in_equilibrium_with": ["solid Rb₂B₂Se₇ from the Materials Project", "solid Rb₄B₉Se₉ from the Materials Project"], "adds_to_formation_energy_eV": 0.32}, "unpaired_electrons": {"+1": 0, "0": 1, "-1": 0, "-2": 1, "-3": 0}, "capture_of_a_carrier": {"charge_before": 0, "captures": "electron", "zero_phonon_line_eV": 1.54, "relaxation_energy_eV": 0.58, "mean_phonon_energy_meV": 24, "huang_rhys_factor": 24.6, "classical_barrier_to_nonradiative_capture_eV": 0.4, "emission_peak_if_radiative_eV": 0.96, "emission_width_at_300_K_eV": 0.42}}, "ground_state": {"method": "r²SCAN+rVV10", "program": "our DFT code", "energy_above_hull_meV_per_atom": 0, "magnetic_order": "none"}, "notes_on_the_results": {"notes": ["Aligned by the mean electrostatic potential, HSE06's valence-band top lies 0.33 eV below r²SCAN+rVV10's, and its conduction-band bottom 0.34 eV above r²SCAN+rVV10's, whose gap is 1.82 eV with the supercell's settings. Unless it is said below, a deep level stays put while those edges move, so its depth changes by that edge's shift.", "The level (+1/0) isn't settled, since if the localised hole comes out too deep, it comes out too near the valence band. The crossing (+1/−1) doesn't depend on that, and lies 0.57 eV above the valence-band top. At the level (0/−1) the hole is localised on a pair of Se that were 3.52 Å apart. Its energy is taken from the orbital that it empties, in the distorted cell with that orbital filled, since r²SCAN would spread it out, and moves with the valence-band top from r²SCAN to HSE06.", "At a charge of +1, its 4 nearest Se (at first 2.04 to 2.09 Å away) move about 0.05 Å inwards, and 4 atoms have between them formed 2 Se–Se bonds of 2.47 Å. At a charge of −1, one Se atom nearby moves 1.3 Å, and then has 2 Se at 2.41 Å, and 4 atoms have between them formed 3 Se–Se bonds of 2.41 to 2.67 Å. At a charge of −2, with one unpaired electron and 70% of the atoms' spin on two Se, one Se atom nearby moves 1.0 Å away from the site, and then has 1 Se at 2.36 Å, while one other Se atom moves 0.6 Å towards the site, and two Se have formed a bond of 2.81 Å. At a charge of −3, its 4 nearest Se (at first 2.04 to 2.09 Å away) move by 0.3 to 0.7 Å outwards. At a charge of 0 the defect has the localised hole. It is shared by two Se, which close from 3.52 to 3.05 Å and hold 51% and 28% of its orbital.", "At a charge of 0 the defect can capture an electron from the conduction-band bottom, which frees 1.54 eV. The atoms then move, by 5.7 amu^½ Å in mass-weighted distance, and give 0.58 eV to phonons, so the emission peaks at 0.96 eV. Of that relaxation, 0.13 eV is the correction for the cell's size, mostly for the ions' polarisation beyond it. The motion and its forces are only those within the cell. By the forces that set off that motion, the phonons' mean energy is 24 meV, and so the Huang–Rhys factor is 25. That makes the band 0.28 eV wide at half its height in the cold, and 0.42 eV at 300 K. The two states' parabolas cross 0.40 eV up, which is the classical barrier to capture without light. Any error in HSE06's gap passes into these energies. Stiff modes rule the phonons' mean energy, so the Huang–Rhys factor is a lower bound. The electron is taken from its band's edge, though by this method it first traps itself in this crystal, by 0.83 eV, which would lower the zero-phonon line by as much. In our tests in GaN, this method's emission peaks were 0.15 to 0.9 eV too low.", "These numbers aren't settled, and are only for information. Counted from the valence-band top, the runs put the level (+1/0) at 0.18 eV.", "With the Fermi level less than 0.46 eV below the conduction-band bottom its energy is below zero, so it would form until it had pushed the Fermi level back.", "The size correction reaches 2.2 eV, so the energy at a charge of −3 is less sure. By this method, the last electron at a charge of −2 and −3 is bound hardly more deeply, if at all, than one that traps itself in the perfect crystal, which gains 0.83 eV with its self-interaction avoided. So it may belong or pass to the host, and those charges may not be stable. Only the nearest neighbours are listed, so longer bonds may be left out. HSE06 often makes so wide a gap too narrow, by a few tenths of an eV or, in the widest, by over 2 eV, so levels may lie further from one edge or both than is given, and one just inside the true gap may be missed. The edges' error also passes into the formation energies of charged states, and of those with a shallow or localised carrier."]}, "run_times": {"this_property": ["Our DFT code, r²SCAN single point (20 atoms, 18 k-points): 28 s on 4 vCPUs (AMD EPYC).", "Our DFT code, r²SCAN single point (20 atoms, 90 k-points): 13 s on 16 vCPUs (AMD EPYC).", "Our DFT code, r²SCAN single point with band energies, 3 runs (20 atoms, 18 k-points): from 12 s (bands at 24 k-points) to 17 s (bands at 60 k-points) on 16 vCPUs (AMD EPYC), summing to 42 s.", "Our DFT code, r²SCAN single point with band energies (20 atoms, 18 k-points, bands at 12 k-points): 42 s on 4 vCPUs (AMD EPYC).", "Our DFT code, HSE06 single point with band energies (20 atoms, 18 k-points, bands at 4 k-points): 1.8 min on 32 vCPUs (AMD EPYC).", "Our DFT code, r²SCAN single point with band energies (20 atoms, 40 k-points, bands at 4 k-points): 18 s on 4 vCPUs (AMD EPYC).", "Our DFT code, r²SCAN DFPT Γ-point phonons, permittivity and Born charges with their ground state (20 atoms, 40 k-points, further k-points of its own for the field's response): 3.2 min on 16 vCPUs (Intel Xeon).", "pydefect, finite-size charge corrections, 40 runs: 2 to 5 s each on 4 vCPUs, summing to 1.8 min.", "Its runs, timed or not, include those on the perfect crystal, and any on an element, but not those behind its hull of competing phases."]}}